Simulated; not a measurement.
{"material": "amorphous SiO₂/largely crystalline HfO₂ with an oxide layer of 75% Nb and 25% Zr", "family": "dipole layers between amorphous silica and largely crystalline hafnia", "design": {"dopant": "Nb", "codopant": "Zr", "share": 25}, "added_cations_1e14_per_cm2": {"Nb": 5.44, "Zr": 1.81}, "method": "Learned potentials made this structure. NEP89 quenched the two films, and PET-MAD relaxed them, and then, with every mass set to 25 u, melted the middle of the stack at 5000 K, held it at 3200 K for 4.5 ps, cooled it to 1400 K in 9 ps and then to 100 K, and relaxed it. r²SCAN at 500 eV (PAW, Γ point, dipole correction) then relaxed it for up to 12 steps, towards 0.12 eV/Å. Atoms tagged 0 stayed where the potentials put them, and those tagged 2 moved as one body. The undoped stacks' and crystalline oxides' values were calculated beforehand in the DFT code, with the same PAW files. A threshold shift is the vacuum step of a blank, which is the same stack with a layer of HfO₂, less this stack's.", "check_against_measurements": "This method missed its check: for six elements, differences between mean shifts were 0.32 V off, where 0.25 was allowed and predicting no change gives 0.44. That supports a large change's direction, and not its size. The other quantities are unchecked. No measured shift was compared for Nb. No measured shift was compared for Zr.", "limits": "There is no silicon channel, gate metal or fixed charge, and the layer was put at the interface by hand. The potentials have no explicit long-range electrostatics. PET-MAD's energies favour large dipoles more than r²SCAN's do, so it probably exaggerates differences between layers. The slab's free faces can set its gap. The melt's height is fixed by an assumed volume for each oxide, which the added thickness mostly repeats.", "note": "This is one small glass. Its step scatters from glass to glass by 0.6 to 1.2 V, depending on the layer, so only the mean of many is a prediction. A state's shares are as the DFT code divides it among the atoms, and another division would give other shares.", "zero_of_the_shifts": "The blank only adds HfO₂ to HfO₂, which should shift nothing, yet its vacuum step lies 0.26 ± 0.05 V from that of the stack with no layer, for an unknown cause. So the zero of these shifts is unsure by about that much, and those from the blank were mostly more negative than the measured ones. This layer's mean shift is negative from the blank and positive from the stack with no layer, so the calculation doesn't show which way it moves a threshold.", "threshold_shift_of_all_cells_V": {"mean": -0.156, "standard_error": 0.06, "cells": 126, "mean_from_the_stack_with_no_layer": 0.112}, "r2SCAN": {"vacuum_step_hafnia_less_silica_eV": -2.122, "slab_gap_eV": 3.585, "highest_filled_state_shares": {"O": 0.96, "Si": 0.02, "Hf": 0.01, "Zr": 0.0, "Nb": 0.0}, "lowest_empty_state_shares": {"O": 0.31, "Si": 0.01, "Hf": 0.03, "Zr": 0.01, "Nb": 0.65}, "threshold_shift_V": 0.346, "largest_force_left_eV_per_angstrom": 0.075, "dopants": {"Nb": {"effective_coordination_number": 4.57, "oxygen_bond_angstrom": 1.918, "share_of_its_oxygens_on_Si": 0.12, "share_of_its_oxygens_on_Hf": 0.72}, "Zr": {"effective_coordination_number": 4.85, "oxygen_bond_angstrom": 2.036, "share_of_its_oxygens_on_Si": 0.7, "share_of_its_oxygens_on_Hf": 0.2}}, "Si_O_Si_bridges": 42, "oxygens_on_one_Si": 12, "O_O_bonds": 0}, "structure_from_the_learned_potentials": {"cell_angstrom": [10.5, 10.5, 30.0], "elements": "O O Si O Si Si Si O O O O Si O O O O O O O Si O Si O Si O Si Si O O Si O Si O O O O O Si O O Si O Si Si O O Si O O O O Si Si O O O Si O Si O O O O O O O O Si O Si Si O O O O O Hf O O Hf Hf Hf O O Hf O O O O O Hf O O Hf Hf Hf Hf O O O O O Hf O Hf O O O Hf O O O O O O O Hf Hf Hf Hf Hf O Hf Hf O O O O O O Hf O O Hf O O O Hf O O Hf O O O O Zr Nb O O Nb O O Nb O O O O O Zr O O Nb O O O O O Nb Nb O O", "tags": "101011100100100101101010100100100100001110111010000001001110011101100010112121111111211222211212121111211221211222221111112121111111211112211111111111111111111111111111111", "positions_angstrom": [[3.64, 1.465, 10.075], [4.858, 1.587, 7.66], [5.02, 6.926, 9.49], [4.294, 5.002, 6.738], [0.435, 3.56, 11.656], [3.164, 2.225, 11.455], [0.54, 8.349, 11.39], [9.667, 4.363, 6.142], [8.791, 8.791, 8.286], [1.57, 2.45, 11.338], [9.619, 6.216, 7.806], [8.195, 3.984, 6.763], [4.35, 6.084, 10.687], [8.882, 0.385, 5.191], [7.023, 5.058, 6.407], [9.911, 3.622, 10.406], [2.601, 3.229, 5.926], [3.449, 1.123, 12.605], [7.622, 2.317, 10.586], [2.325, 1.642, 6.027], [1.652, 9.505, 11.127], [7.65, 1.052, 6.037], [3.081, 9.087, 14.471], [9.894, 7.629, 8.542], [0.017, 3.452, 15.984], [5.708, 5.776, 6.995], [1.197, 8.036, 6.266], [8.499, 5.63, 13.078], [0.794, 8.129, 7.864], [0.125, 5.529, 6.712], [5.82, 8.263, 9.899], [8.999, 10.402, 8.291], [2.305, 1.253, 7.63], [3.34, 5.803, 13.12], [0.942, 1.291, 5.284], [7.701, 0.554, 7.589], [5.988, 5.991, 8.582], [3.509, 1.893, 8.537], [7.011, 10.175, 11.257], [7.128, 7.478, 11.908], [4.38, 5.148, 12.024], [0.524, 9.231, 5.414], [6.244, 8.742, 11.38], [7.421, 4.221, 16.909], [1.236, 4.974, 11.75], [8.339, 3.732, 8.36], [1.692, 5.927, 12.979], [3.242, 3.494, 8.546], [4.696, 9.592, 7.103], [5.389, 7.23, 6.333], [7.774, 2.646, 5.984], [4.857, 0.524, 6.402], [4.173, 8.086, 7.011], [7.646, 5.011, 10.668], [3.883, 7.493, 8.504], [3.593, 0.827, 5.418], [8.344, 3.691, 10.002], [6.186, 7.503, 15.323], [7.309, 5.849, 12.055], [1.544, 5.079, 7.372], [6.196, 0.616, 5.503], [10.176, 3.308, 13.044], [3.966, 3.615, 11.7], [10.302, 7.595, 10.14], [0.556, 6.672, 5.645], [9.148, 0.366, 9.826], [1.477, 7.434, 12.388], [10.387, 0.167, 5.771], [2.803, 8.039, 6.15], [2.924, 4.26, 7.142], [8.147, 0.829, 11.03], [10.269, 0.291, 7.381], [1.282, 5.403, 17.955], [8.589, 1.012, 22.053], [6.138, 4.451, 22.985], [3.26, 1.028, 16.208], [1.863, 6.198, 23.962], [5.09, 6.204, 21.329], [3.79, 5.843, 18.792], [1.743, 6.312, 19.949], [5.754, 6.181, 19.088], [0.207, 6.879, 17.087], [6.441, 4.304, 19.63], [8.54, 7.854, 22.025], [9.548, 0.949, 23.74], [10.124, 5.805, 20.009], [4.252, 3.191, 18.133], [6.136, 0.951, 22.992], [8.334, 2.699, 24.087], [3.193, 7.949, 23.924], [7.026, 6.204, 22.367], [5.969, 1.194, 15.437], [3.906, 8.959, 16.948], [1.864, 9.695, 23.966], [4.089, 7.987, 22.062], [7.027, 2.7, 22.368], [1.873, 2.444, 20.081], [8.332, 6.193, 24.082], [7.603, 6.363, 20.273], [8.764, 4.119, 17.869], [3.148, 8.182, 20.168], [5.1, 9.714, 21.395], [9.55, 4.45, 23.727], [2.272, 10.031, 18.498], [5.629, 2.416, 19.364], [3.189, 0.947, 23.913], [0.112, 2.691, 23.024], [0.81, 0.766, 20.664], [7.027, 9.701, 22.37], [8.485, 4.351, 21.958], [2.687, 6.264, 22.07], [8.332, 9.695, 24.093], [0.111, 6.197, 23.026], [0.11, 9.695, 23.035], [6.136, 7.951, 22.994], [0.824, 4.444, 24.8], [3.969, 4.489, 22.039], [4.127, 0.922, 22.11], [4.385, 9.589, 18.8], [8.636, 4.389, 19.882], [3.035, 4.688, 17.303], [8.897, 7.579, 17.924], [9.549, 7.949, 23.736], [9.237, 7.784, 20.019], [3.191, 4.451, 23.912], [8.681, 0.814, 15.246], [0.658, 7.91, 21.06], [2.631, 9.76, 22.06], [10.193, 2.826, 19.684], [1.012, 7.771, 18.729], [4.203, 7.746, 15.444], [3.639, 1.21, 20.07], [0.823, 0.949, 24.809], [9.116, 0.804, 20.073], [7.36, 9.502, 16.899], [5.582, 0.68, 18.238], [1.753, 2.85, 18.103], [1.862, 2.696, 23.96], [0.822, 7.944, 24.807], [5.683, 8.139, 18.932], [1.905, 10.014, 16.245], [2.706, 2.599, 22.127], [3.928, 3.658, 15.636], [5.114, 2.749, 21.414], [6.636, 5.619, 17.301], [3.066, 9.708, 12.558], [1.416, 9.444, 20.114], [7.521, 2.275, 20.313], [10.071, 9.609, 19.435], [4.634, 2.172, 16.381], [0.814, 10.47, 14.31], [3.294, 6.214, 16.082], [7.464, 0.804, 16.596], [9.871, 8.936, 12.359], [6.599, 2.817, 17.325], [8.952, 0.907, 12.443], [0.876, 5.643, 14.325], [7.813, 4.016, 15.385], [9.538, 4.602, 14.417], [4.869, 8.939, 12.231], [2.469, 4.352, 20.458], [10.443, 2.478, 17.479], [0.989, 8.288, 16.081], [8.696, 8.751, 14.774], [0.506, 0.821, 16.912], [7.816, 9.714, 20.479], [8.732, 1.325, 18.052], [7.867, 7.75, 16.088], [9.61, 10.191, 13.77], [5.882, 5.252, 12.608], [9.151, 6.332, 15.804]]}, "structure_after_r2SCAN": {"cell_angstrom": [10.5, 10.5, 30.0], "elements": "O O Si O Si Si Si O O O O Si O O O O O O O Si O Si O Si O Si Si O O Si O Si O O O O O Si O O Si O Si Si O O Si O O O O Si Si O O O Si O Si O O O O O O O O Si O Si Si O O O O O Hf O O Hf Hf Hf O O Hf O O O O O Hf O O Hf Hf Hf Hf O O O O O Hf O Hf O O O Hf O O O O O O O Hf Hf Hf Hf Hf O Hf Hf O O O O O O Hf O O Hf O O O Hf O O Hf O O O O Zr Nb O O Nb O O Nb O O O O O Zr O O Nb O O O O O Nb Nb O O", "tags": "101011100100100101101010100100100100001110111010000001001110011101100010112121111111211222211212121111211221211222221111112121111111211112211111111111111111111111111111111", "positions_angstrom": [[3.736, 1.471, 10.071], [4.858, 1.587, 7.66], [5.039, 6.944, 9.473], [4.294, 5.002, 6.738], [0.538, 3.606, 11.52], [3.225, 2.245, 11.423], [0.554, 8.316, 11.329], [9.667, 4.363, 6.142], [8.791, 8.791, 8.286], [1.653, 2.5, 11.161], [9.619, 6.216, 7.806], [8.195, 3.984, 6.763], [4.391, 6.105, 10.689], [8.882, 0.385, 5.191], [7.023, 5.058, 6.407], [9.981, 3.74, 10.312], [2.601, 3.229, 5.926], [3.418, 1.146, 12.594], [7.722, 2.358, 10.631], [2.325, 1.642, 6.027], [1.639, 9.488, 11.033], [7.65, 1.052, 6.037], [3.17, 8.949, 14.346], [9.894, 7.629, 8.542], [0.186, 3.32, 15.774], [5.708, 5.776, 6.995], [1.197, 8.036, 6.266], [8.583, 5.633, 12.999], [0.794, 8.129, 7.864], [0.125, 5.529, 6.712], [5.853, 8.278, 9.862], [8.999, 10.402, 8.291], [2.305, 1.253, 7.63], [3.436, 5.896, 13.122], [0.942, 1.291, 5.284], [7.701, 0.554, 7.589], [5.988, 5.991, 8.582], [3.509, 1.893, 8.537], [7.024, 10.206, 11.235], [7.128, 7.506, 11.894], [4.451, 5.17, 12.014], [0.524, 9.231, 5.414], [6.249, 8.776, 11.343], [7.579, 4.033, 16.726], [1.364, 4.996, 11.724], [8.339, 3.732, 8.36], [1.767, 5.958, 12.956], [3.242, 3.494, 8.546], [4.696, 9.592, 7.103], [5.389, 7.23, 6.333], [7.774, 2.646, 5.984], [4.857, 0.524, 6.402], [4.173, 8.086, 7.011], [7.667, 5.046, 10.629], [3.883, 7.493, 8.504], [3.593, 0.827, 5.418], [8.391, 3.729, 9.985], [6.338, 7.332, 15.144], [7.361, 5.883, 12.017], [1.544, 5.079, 7.372], [6.196, 0.616, 5.503], [10.279, 3.266, 12.887], [4.014, 3.637, 11.736], [10.323, 7.516, 10.119], [0.556, 6.672, 5.645], [9.175, 0.372, 9.82], [1.513, 7.453, 12.364], [10.387, 0.167, 5.771], [2.803, 8.039, 6.15], [2.924, 4.26, 7.142], [8.188, 0.838, 11.028], [10.269, 0.291, 7.381], [1.454, 5.189, 17.74], [8.822, 0.839, 21.831], [6.359, 4.254, 22.761], [3.492, 0.807, 16.118], [2.084, 6.0, 23.738], [5.304, 6.01, 21.112], [3.953, 5.66, 18.606], [1.979, 6.103, 19.718], [5.928, 5.976, 18.916], [0.395, 6.668, 16.829], [6.624, 4.104, 19.458], [8.768, 7.673, 21.792], [9.769, 0.751, 23.516], [10.342, 5.572, 19.816], [4.455, 3.027, 17.933], [6.357, 0.753, 22.768], [8.555, 2.501, 23.862], [3.414, 7.752, 23.699], [7.247, 6.006, 22.143], [6.161, 1.021, 15.26], [4.136, 8.687, 16.678], [2.084, 9.497, 23.741], [4.31, 7.796, 21.839], [7.248, 2.502, 22.143], [2.072, 2.241, 19.87], [8.553, 5.996, 23.858], [7.811, 6.155, 20.065], [8.936, 3.93, 17.658], [3.372, 8.004, 19.926], [5.311, 9.512, 21.22], [9.771, 4.252, 23.503], [2.448, 9.789, 18.257], [5.808, 2.217, 19.173], [3.41, 0.749, 23.689], [0.333, 2.494, 22.8], [1.011, 0.562, 20.435], [7.248, 9.503, 22.146], [8.701, 4.153, 21.744], [2.908, 6.062, 21.847], [8.553, 9.497, 23.869], [0.332, 5.999, 22.802], [0.331, 9.497, 22.811], [6.357, 7.753, 22.77], [1.044, 4.247, 24.576], [4.18, 4.285, 21.821], [4.344, 0.716, 21.895], [4.574, 9.34, 18.486], [8.846, 4.17, 19.678], [3.206, 4.495, 17.106], [9.101, 7.366, 17.741], [9.769, 7.752, 23.512], [9.488, 7.525, 19.787], [3.412, 4.253, 23.688], [8.849, 0.633, 15.175], [0.909, 7.692, 20.855], [2.84, 9.561, 21.835], [10.39, 2.643, 19.489], [1.173, 7.534, 18.521], [4.348, 7.501, 15.102], [3.844, 1.023, 19.848], [1.044, 0.752, 24.585], [9.326, 0.594, 19.859], [7.508, 9.297, 16.791], [5.781, 0.494, 18.006], [1.943, 2.664, 17.898], [2.083, 2.498, 23.736], [1.043, 7.746, 24.583], [5.886, 7.932, 18.752], [2.09, 9.825, 16.035], [2.905, 2.396, 21.91], [4.051, 3.466, 15.432], [5.316, 2.541, 21.221], [6.773, 5.407, 17.122], [3.013, 9.726, 12.497], [1.622, 9.228, 19.901], [7.712, 2.074, 20.1], [10.263, 9.381, 19.26], [4.817, 2.008, 16.185], [1.022, 10.341, 14.028], [3.449, 6.061, 15.934], [7.588, 0.605, 16.501], [9.844, 8.863, 12.255], [6.776, 2.626, 17.154], [9.014, 0.854, 12.433], [0.967, 5.624, 14.305], [7.928, 3.821, 15.19], [9.618, 4.505, 14.273], [4.858, 8.969, 12.173], [2.692, 4.138, 20.244], [10.635, 2.318, 17.254], [1.054, 8.185, 15.906], [8.868, 8.613, 14.674], [0.707, 0.686, 16.643], [7.976, 9.578, 20.267], [8.94, 1.14, 17.868], [8.008, 7.588, 15.931], [9.742, 10.11, 13.679], [5.946, 5.274, 12.611], [9.256, 6.132, 15.672]]}, "run_times": ["melt and quench of 2 cells with the learned potential PET-MAD, 64 runs (171 atoms): 4,089 to 6,558 s each on 4 vCPUs (AMD EPYC).", "r²SCAN relaxation, 128 runs (171 atoms): 105 to 1,025 s each on 16 vCPUs (AMD EPYC, Intel Xeon).", "HSE06 single point, 4 runs (171 atoms): 503 to 756 s each on 16 vCPUs (AMD EPYC)."]}